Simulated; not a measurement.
{"formula": "NiPt5", "space_group": "C2/m", "property": "relaxed structure and formation energy", "method": {"name": "r²SCAN", "program": "dft", "known_error": "On magnetic metals in our tests, it missed measured formation enthalpies by 0.08 eV per atom and volumes by 2% on average. Its competing phases and elements may have used any of our builds. Put on one zero, their energies agreed within 0.13 meV per atom in nine of ten, but about one magnetic run in fifty ended in another state."}, "notes": ["A learned potential took the relaxation's first steps, and DFT finished it. No distortion of lower symmetry was looked for, except any that an order of spins or orbitals brings, so the crystal may be unstable against one.", "The values with spin–orbit coupling rest on a further run, with no atom moved and the spins started along c. All the others leave it out.", "The hull is built from a list of measured and predicted phases of these elements, in the same method. Most of those were relaxed by a learned potential and then loosely by DFT, which in a few left the potential's cell as it was.", "In our tests the cohesive energies of 22 transition metals missed by 0.4 eV per atom on average, and a compound carries its elements' errors in proportion.", "The states at the Fermi level are averaged over about 0.1 eV.", "A label such as Pt1 counts that element's sites, in the structure's order.", "The formation energy is relative to ferromagnetic fcc Ni and fcc Pt.", "r²SCAN can give a metal moments that are too large, or that the real one lacks, and can choose the wrong order."], "values": {"formation_energy_eV_per_atom": -0.049, "energy_above_hull_meV_per_atom": 21, "cohesive_energy_eV_per_atom": 5.56, "band_gap_eV": 0.0, "states_at_fermi_level_per_eV_per_atom": 1.05, "unenhanced_sommerfeld_coefficient_mJ_per_K2_per_mol_of_atoms": 2.49, "density_g_per_cm3": 19.41, "volume_Å3_per_atom": 14.74, "magnetic_order": "ferromagnetic", "kind_of_order_is_decided_in_this_method": true, "net_moment_μB_per_formula_unit": 2.97, "formation_energy_with_spin_orbit_eV_per_atom": -0.041, "band_gap_with_spin_orbit_eV": 0.0, "states_at_fermi_level_with_spin_orbit_per_eV_per_atom": 1.15, "dimensions_of_bonding": 3, "is_polar": false, "nearest_neighbours_Å": {"Pt–Pt": 2.71, "Ni–Pt": 2.73}, "neighbours": {"Ni": "12 Pt at 2.73 to 2.77 Å [cuboctahedron]", "Pt1": "10 Pt (4 at 2.74, 4 at 2.75 and 2 at 2.79 Å) and 2 Ni at 2.75 Å [cuboctahedron]", "Pt2": "9 Pt at 2.74 to 2.77 Å and 3 Ni (2 at 2.76 and 1 at 2.77 Å) [cuboctahedron]", "Pt3": "10 Pt at 2.71 to 2.79 Å and 2 Ni at 2.73 Å [cuboctahedron]"}, "lowest_mixture_of_other_formulas": [{"formula": "Ni2Pt7", "space_group": "P-31m", "share_of_atoms": 0.75, "formation_energy_eV_per_atom": -0.093, "structure_is_from": "Alexandria"}, {"formula": "Pt", "share_of_atoms": 0.25}], "energy_above_that_mixture_meV_per_atom": 21}, "structure": {"cell": {"a": 4.778, "b": 8.291, "c": 4.737, "beta": 109.5}, "sites": [["Ni", "2a", 0, 0, 0], ["Pt", "2d", 0, 0.5, 0.5], ["Pt", "4g", 0, 0.334, 0], ["Pt", "4h", 0, 0.1634, 0.5]], "relaxed_in": "r²SCAN", "before_relaxation": {"source": "a calculated one from the Alexandria database", "space_group": "C2/m", "cell": {"a": 4.811, "b": 8.31, "c": 4.797, "beta": 109.51}, "sites": [["Ni", "2a", 0, 0, 0], ["Pt", "2d", 0, 0.5, 0.5], ["Pt", "4g", 0, 0.3334, 0], ["Pt", "4h", 0, 0.1639, 0.5]]}}, "notes_on_the_results": {"notes": ["Another structure of this formula, one from Alexandria in space group Cmmm, lies 21 meV per atom below the crystal. That structure has a formation energy of −0.070 eV per atom and 14.7 Å³ per atom, and is listed with 6 atoms in its primitive cell. On its own mesh of k-points, that structure's gap is zero in r²SCAN."]}, "run_times": {"relaxation_and_ground_state": ["The learned potential PET-OMat, first guess at the structure, which DFT may not use (6 atoms): 9 s on 4 vCPUs (AMD EPYC).", "r²SCAN single point, 6 runs (6 atoms): from 12 s (5×5×5 k-mesh, spin-polarised) to 44 s (525 k-points, spin-polarised, light settings) on 4 vCPUs (AMD EPYC), summing to 2.7 min.", "r²SCAN single point, 13 runs (spin-polarised): from 10 s (6 atoms, 640 k-points, light settings) to 48 s (12 atoms, 540 k-points) on 16 vCPUs (AMD EPYC), summing to 5.8 min.", "r²SCAN relaxation, 4 runs (spin-polarised): from 15 s (6 atoms, 8×8×8 k-mesh, 4 steps) to 44 s (12 atoms, 256 k-points, 5 steps) on 16 vCPUs (AMD EPYC), summing to 1.9 min.", "r²SCAN relaxation (12 atoms, 256 k-points, spin-polarised, 5 steps): 6.6 min on 16 vCPUs (AMD EPYC).", "r²SCAN single point, 2 runs (12 atoms, 486 k-points, spin-polarised): 3.9 to 4.0 min each on 16 vCPUs (AMD EPYC).", "r²SCAN single point with band energies (6 atoms, 972 k-points, bands at 654 k-points, spin-polarised): 24 s on 16 vCPUs (AMD EPYC).", "r²SCAN single point with density of states (6 atoms, 6×6×6 k-mesh, 12×12×12 k-mesh for the density of states, spin-polarised): 13 s on 16 vCPUs (AMD EPYC).", "r²SCAN+SOC single point with density of states (6 atoms, 6×6×6 k-mesh, 12×12×12 k-mesh for the density of states): 49 s on 16 vCPUs (AMD EPYC).", "Together these used 6.5 vCPU-hours."]}}